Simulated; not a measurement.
{"material": "amorphous Ta₀.₇Al₀.₃O₂.₂ on GaN", "family": "amorphous insulators on GaN and silicon carbide", "design": {"channel": "GaN", "host": "Ta", "guest": "Al", "share": 0.3, "nitrogen": 0}, "what": "one cell of amorphous Ta₀.₇Al₀.₃O₂.₂", "formula": "Al9Ta21O66", "method": "Quenched from the melt with the learned potential PET-MAD, which also gave the vibrations, and relaxed with its cell in r²SCAN (our DFT code). The gap with vibrations is from one snapshot, so its difference from the gap at rest is noisy. A gap is at Γ. It passes over one filled level for every 20 anions, and up to as many empty ones that are spread over fewer than ten atoms. The optical permittivity is from r²SCAN in VASP.", "check_against_measurements": {"summary": "Barriers for holes were compared with 18 photoemission values from three groups, mostly of simple oxides on GaN. A change of insulator within one group's values was 0.63 eV off, against 1.03 eV for predicting no change, but among the metal oxides alone it was hardly better than predicting no change. Barriers for electrons failed the same check (1.6 eV off, no better than no change), and oxynitrides, the interface's own dipole and the other properties are unchecked.", "properties": {"barrier for holes": {"bar": "missed, with an error in a change of 0.63 eV, where 0.5 was allowed and predicting no change gives 1.03", "least_change_taken_as_resolved": "0.65 eV"}}, "failed": {"barrier for electrons": "an error in a change of 1.63 eV, against a bar of 0.50 and 1.60 for predicting no change"}}, "known_limit": "Against 12 measured cases on GaN and SiC, ten of this method's conduction edges were within about 0.8 eV, as often high as low. MgO's was about 3 eV too low, and that of an oxide of Al and Ti 1.5 eV too high. So a change in the barrier for electrons between insulators was no better than predicting none.", "caveats": ["By our own rule, a cell is partly crystallised if its cations' strongest Bragg peak is over half a perfect crystal's. Glassy ones have 0.15 to 0.4 of it, and some lie between.", "The hybrid's gaps of these glasses can miss those of real films by about 2 eV either way. Silica's is 9.9 eV against a measured 8.9 (Afanas'ev and Stesmans, 2000), and MgO's barriers on GaN are 2.3 eV for holes and 0.1 for electrons, against a measured 1.2 and 2.8 (Supardan and colleagues, 2019)."], "quench_ps": 14.7, "partly_crystallised": false, "density_g_cm3": 6.134, "optical_permittivity_zz": 3.505, "gap_ev": {"r2scan": 3.996, "hse06": 5.088, "dielectric_dependent_pbe0": 6.194, "dielectric_dependent_pbe0_with_vibrations": 6.037}, "cations": {"Al": {"anions_around": 4.111, "median_bond_angstrom": 1.766}, "Ta": {"anions_around": 5.619, "median_bond_angstrom": 1.956}}, "largest_force_left_ev_angstrom": 0.048, "structure_from_learned_potential": {"lattice_angstrom": [[11.142, 0.0, 0.0], [0.0, 11.142, 0.0], [0.0, 0.0, 11.142]], "sites_fractional": [["Ta", 0.4105, 0.3728, 0.898], ["O", 0.0774, 0.1799, 0.0036], ["Ta", 0.11, 0.9702, 0.4316], ["O", 0.5017, 0.1485, 0.7591], ["O", 0.3595, 0.829, 0.208], ["O", 0.2485, 0.6106, 0.1678], ["Ta", 0.6827, 0.8144, 0.1793], ["Al", 0.9561, 0.7084, 0.0681], ["Ta", 0.0394, 0.0156, 0.0224], ["Ta", 0.8439, 0.3047, 0.7289], ["Ta", 0.2853, 0.8296, 0.8223], ["Ta", 0.6618, 0.0085, 0.4455], ["Ta", 0.1121, 0.333, 0.9389], ["O", 0.4551, 0.3866, 0.7398], ["O", 0.5054, 0.0469, 0.3316], ["O", 0.2438, 0.3815, 0.8469], ["O", 0.9176, 0.0152, 0.1352], ["O", 0.7, 0.6537, 0.2443], ["Al", 0.6915, 0.2138, 0.945], ["O", 0.1258, 0.7979, 0.7933], ["O", 0.5954, 0.1001, 0.9903], ["O", 0.4673, 0.5906, 0.2192], ["O", 0.3297, 0.7364, 0.9544], ["O", 0.8255, 0.7848, 0.1108], ["O", 0.6794, 0.344, 0.6554], ["O", 0.0536, 0.6283, 0.4449], ["Ta", 0.9408, 0.2578, 0.4179], ["O", 0.6369, 0.6163, 0.9098], ["O", 0.4783, 0.3567, 0.2077], ["Ta", 0.6263, 0.7786, 0.865], ["O", 0.4899, 0.9217, 0.5313], ["O", 0.0264, 0.3904, 0.4565], ["O", 0.8066, 0.2232, 0.0512], ["O", 0.7854, 0.6818, 0.4902], ["O", 0.2251, 0.5052, 0.5789], ["Ta", 0.3354, 0.4477, 0.1772], ["O", 0.8078, 0.4424, 0.8505], ["O", 0.7959, 0.3123, 0.3216], ["O", 0.7949, 0.0778, 0.3683], ["O", 0.3838, 0.1757, 0.5408], ["Ta", 0.823, 0.1463, 0.1995], ["O", 0.7063, 0.4552, 0.1101], ["O", 0.2867, 0.6633, 0.3978], ["O", 0.3572, 0.7674, 0.6869], ["Al", 0.8568, 0.8107, 0.5506], ["O", 0.6866, 0.9875, 0.1758], ["O", 0.744, 0.9207, 0.5576], ["Al", 0.0638, 0.5123, 0.5556], ["O", 0.4991, 0.6528, 0.501], ["O", 0.4662, 0.3961, 0.5124], ["Ta", 0.3963, 0.7002, 0.1151], ["O", 0.0182, 0.6411, 0.1913], ["O", 0.5606, 0.7783, 0.0644], ["O", 0.6144, 0.1447, 0.5312], ["O", 0.9999, 0.2955, 0.8065], ["O", 0.2883, 0.4361, 0.3426], ["O", 0.2932, 0.9966, 0.85], ["Ta", 0.3496, 0.5238, 0.4745], ["O", 0.972, 0.2071, 0.2514], ["O", 0.239, 0.9575, 0.5372], ["O", 0.2642, 0.037, 0.3264], ["O", 0.4985, 0.8982, 0.8666], ["Ta", 0.9523, 0.8288, 0.8366], ["O", 0.8765, 0.2377, 0.5764], ["Ta", 0.4502, 0.069, 0.8958], ["Ta", 0.1343, 0.6798, 0.3091], ["O", 0.9802, 0.8891, 0.4913], ["O", 0.1219, 0.8469, 0.3064], ["Al", 0.6874, 0.4753, 0.9519], ["O", 0.2213, 0.362, 0.0914], ["O", 0.91, 0.7705, 0.6889], ["Al", 0.4879, 0.7789, 0.6024], ["O", 0.0278, 0.8343, 0.0062], ["Al", 0.3049, 0.9765, 0.184], ["Al", 0.9437, 0.5275, 0.8384], ["O", 0.6414, 0.2054, 0.2103], ["O", 0.6066, 0.7559, 0.7027], ["Ta", 0.5298, 0.2788, 0.6195], ["O", 0.4064, 0.5018, 0.0111], ["O", 0.596, 0.3452, 0.9315], ["O", 0.7734, 0.8524, 0.875], ["O", 0.4193, 0.0365, 0.0973], ["O", 0.0272, 0.4714, 0.9631], ["O", 0.1832, 0.9795, 0.0921], ["Ta", 0.6511, 0.6494, 0.4032], ["O", 0.0541, 0.1269, 0.4481], ["O", 0.7717, 0.1859, 0.8127], ["O", 0.6418, 0.4806, 0.3823], ["Ta", 0.3821, 0.0369, 0.4594], ["Ta", 0.6484, 0.379, 0.2437], ["Al", 0.5545, 0.0799, 0.1642], ["O", 0.982, 0.9955, 0.857], ["O", 0.639, 0.8345, 0.3553], ["O", 0.9232, 0.6649, 0.9143], ["O", 0.9761, 0.5048, 0.6859], ["O", 0.3796, 0.219, 0.9535]]}, "structure_after_r2scan": {"lattice_angstrom": [[10.969, -0.184, -0.164], [-0.184, 11.34, -0.256], [-0.164, -0.256, 11.108]], "sites_fractional": [["Ta", 0.41, 0.3756, 0.903], ["O", 0.0878, 0.1788, 0.9729], ["Ta", 0.116, 0.9647, 0.4515], ["O", 0.4852, 0.1351, 0.7586], ["O", 0.3378, 0.8311, 0.183], ["O", 0.2624, 0.6009, 0.1742], ["Ta", 0.7001, 0.8214, 0.1746], ["Al", 0.969, 0.7287, 0.0738], ["Ta", 0.0347, 0.0258, 0.01], ["Ta", 0.83, 0.2939, 0.7312], ["Ta", 0.2925, 0.8188, 0.8214], ["Ta", 0.6581, 0.9984, 0.4419], ["Ta", 0.1115, 0.3349, 0.9231], ["O", 0.4467, 0.3748, 0.7416], ["O", 0.4977, 0.031, 0.3249], ["O", 0.2449, 0.3988, 0.8457], ["O", 0.884, 0.0534, 0.0721], ["O", 0.724, 0.6672, 0.2283], ["Al", 0.6823, 0.2215, 0.9542], ["O", 0.1281, 0.7786, 0.7866], ["O", 0.5854, 0.1077, 0.9968], ["O", 0.4916, 0.6368, 0.2444], ["O", 0.3355, 0.7246, 0.9482], ["O", 0.8603, 0.821, 0.1389], ["O", 0.67, 0.3223, 0.6583], ["O", 0.0541, 0.6114, 0.4418], ["Ta", 0.9432, 0.241, 0.4275], ["O", 0.6322, 0.6147, 0.895], ["O", 0.4945, 0.3726, 0.1882], ["Ta", 0.624, 0.7776, 0.8673], ["O", 0.4924, 0.9088, 0.5219], ["O", 0.0303, 0.3755, 0.4729], ["O", 0.7745, 0.2604, 0.0837], ["O", 0.7691, 0.6942, 0.4745], ["O", 0.2357, 0.5065, 0.5815], ["Ta", 0.3393, 0.4437, 0.1745], ["O", 0.8091, 0.4433, 0.8403], ["O", 0.813, 0.3076, 0.3172], ["O", 0.7884, 0.0826, 0.3738], ["O", 0.36, 0.1848, 0.5424], ["Ta", 0.8095, 0.1418, 0.2029], ["O", 0.7154, 0.4761, 0.1003], ["O", 0.2914, 0.6591, 0.4037], ["O", 0.3623, 0.7619, 0.682], ["Al", 0.8488, 0.8113, 0.5531], ["O", 0.6842, 0.9946, 0.1728], ["O", 0.7477, 0.9293, 0.5577], ["Al", 0.0714, 0.5089, 0.5605], ["O", 0.5064, 0.6459, 0.4998], ["O", 0.4728, 0.3968, 0.5132], ["Ta", 0.4006, 0.699, 0.1145], ["O", 0.0307, 0.6437, 0.1814], ["O", 0.5675, 0.7782, 0.0602], ["O", 0.5748, 0.125, 0.525], ["O", 0.9996, 0.3, 0.7889], ["O", 0.3012, 0.4337, 0.3401], ["O", 0.2784, 0.9827, 0.8645], ["Ta", 0.3589, 0.5257, 0.4781], ["O", 0.9701, 0.1703, 0.2619], ["O", 0.252, 0.9613, 0.555], ["O", 0.2659, 0.0256, 0.3429], ["O", 0.4909, 0.8976, 0.8681], ["Ta", 0.9612, 0.8165, 0.8316], ["O", 0.8654, 0.2249, 0.5777], ["Ta", 0.4389, 0.0656, 0.8968], ["Ta", 0.1373, 0.6733, 0.3162], ["O", 0.9864, 0.8818, 0.5124], ["O", 0.1225, 0.8359, 0.3269], ["Al", 0.6915, 0.484, 0.9432], ["O", 0.2268, 0.3555, 0.0849], ["O", 0.8867, 0.7597, 0.6912], ["Al", 0.4931, 0.7757, 0.5971], ["O", 0.0431, 0.8463, 0.0036], ["Al", 0.2908, 0.98, 0.1889], ["Al", 0.9504, 0.5293, 0.8416], ["O", 0.6271, 0.2015, 0.2306], ["O", 0.6128, 0.7673, 0.702], ["Ta", 0.5073, 0.274, 0.6154], ["O", 0.4142, 0.5113, 0.0223], ["O", 0.5957, 0.3511, 0.929], ["O", 0.7765, 0.8411, 0.8959], ["O", 0.4017, 0.042, 0.0976], ["O", 0.0258, 0.464, 0.9659], ["O", 0.1502, 0.0138, 0.1318], ["Ta", 0.6419, 0.6426, 0.3715], ["O", 0.0569, 0.1174, 0.4647], ["O", 0.7721, 0.1849, 0.8321], ["O", 0.6579, 0.4797, 0.355], ["Ta", 0.3924, 0.0393, 0.4699], ["Ta", 0.672, 0.3715, 0.2175], ["Al", 0.5431, 0.0762, 0.1699], ["O", 0.9877, 0.9804, 0.8391], ["O", 0.6454, 0.8436, 0.341], ["O", 0.93, 0.6652, 0.9238], ["O", 0.9968, 0.5226, 0.6947], ["O", 0.3748, 0.2248, 0.9463]]}, "run_times": ["r²SCAN and HSE06 on the channel's crystal in our DFT code (4 atoms): 11 s on 16 vCPUs (Intel Xeon).", "melt, quench and vibrations of the glass with PET-MAD, 6 runs (96 atoms): 1,826 to 2,094 s each on 4 vCPUs (AMD EPYC).", "r²SCAN relaxation of the glass in our DFT code, 6 runs (96 atoms): 164 to 780 s each on 16 vCPUs (AMD EPYC).", "levels of the glass in our DFT code, once with HSE06 and twice with dielectric-dependent PBE0, 6 runs (96 atoms): 174 to 640 s each on 16 vCPUs (AMD EPYC, Intel Xeon).", "melt and quench of the insulator on the channel with PET-MAD, 10 runs (286 atoms): 1,157 to 2,018 s each on 16 vCPUs (AMD EPYC).", "r²SCAN relaxation of the stack in our DFT code, 10 runs (376 atoms): 320 to 786 s each on 16 vCPUs (AMD EPYC, Intel Xeon)."]}